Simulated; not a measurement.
{"formula": "Nb2Ni3S8", "space_group": "Pbam", "property": "large polarons", "method": {"name": "r²SCAN, by Fröhlich's model and Feynman's solution of it, from the band masses, the Born charges and the vibrations at Γ", "program": "dft", "known_error": "In our tests on six simple semiconductors and halides, the electrons' coupling lay within 20% of the value that follows from measurements in five (listed by Devreese, arXiv:cond-mat/0004497) and was half of it in CuCl (whose measured phonon we took from memory), and holes, edges of d or f bands and compounds of Pb, Bi or Po weren't tested."}, "notes": ["Masses are in electron masses, at the polar phonons' energy from each band edge, and α is the Fröhlich coupling. The model leaves out short-range forces, which can trap a carrier whatever its α.", "Here k is in the reciprocal vectors of the cell that is given."], "caution": "Some of these results are doubtful; see the notes after them.", "structure": {"cell": {"a": 10.369, "b": 14.232, "c": 3.332}, "sites": [["Ni", "2a", 0, 0, 0], ["Ni", "4g", 0.1482, 0.267, 0], ["Nb", "4h", 0.1878, 0.8742, 0.5], ["S", "4g", 0.0138, 0.8451, 0], ["S", "4g", 0.2119, 0.0004, 0], ["S", "4h", 0.0791, 0.3594, 0.5], ["S", "4h", 0.2326, 0.7079, 0.5]], "relaxed_in": "r²SCAN", "starting_structure": "a calculated one from the Open Quantum Materials Database"}, "values": {"electron_frohlich_coupling": 0.166, "electron_polaron_binding_meV": 4.8, "electron_polaron_mass_m_e": 0.71, "hole_frohlich_coupling": null, "hole_polaron_binding_meV": null, "hole_polaron_mass_m_e": null, "mean_longitudinal_polar_phonon_meV": 29}, "ground_state": {"method": "r²SCAN", "program": "dft", "energy_above_hull_meV_per_atom": 0, "magnetic_order": "none"}, "notes_on_the_results": {"notes": ["ε∞ is 14.01 and ε₀ is 15.6, and 1/ε∞ − 1/ε₀, as a mean over directions, is 0.00707. The longitudinal polar modes that screen most lie between 19 and 44 meV.", "Electrons, at the zone-boundary point k = (0, 0, 0.5): the conductivity mass is 0.68, and α uses ⟨√m⟩² = 1.2. Summed over the polar modes, α is 0.17, and with a mean phonon of 29 meV the length √(ħ/2mω) is 10.7 Å. The polaron is bound by 4.8 meV, and its mass is 0.71. With the band's anisotropy, the coupling is taken to add to the polaron's mass as α = 0.27 would in a round band. By direction and band, the masses run from about 0.25 to 6.6 or more, so one mass stands for them only roughly. Another valley at Γ, 0.08 eV further from the gap, is left out.", "Holes, at the zone-boundary point k = (0, 0.5, 0): the conductivity mass is 1.2, and α uses ⟨√m⟩² = 1.2, over 2 bands. Summed over the polar modes, α is 0.17, and with a mean phonon of 29 meV the length √(ħ/2mω) is 10.3 Å. The polaron is bound by 5.1 meV, and its mass is 1.3. None of these numbers for the holes counts as a value, since in r²SCAN another valley at a point near k = (0.43, 0, 0.06), or a flat stretch of the band, lies within 0.05 eV of their edge, and the model leaves that out.", "With so narrow a calculated gap, ε∞ and a light band's mass can be far off, and the polarons' values with them.", "The remaining notes are on the crystal's structure and ground state.", "In r²SCAN, a gap as narrow as this crystal's is often half the real one, or less."]}, "run_times": {"this_property": ["r²SCAN DFPT Γ-point phonons, permittivity and Born charges with their ground state (26 atoms, 84 k-points, further k-points of its own for the field's response): 7.0 min on 16 vCPUs (Intel Xeon).", "r²SCAN single point with band energies, 7 runs (26 atoms, 60 k-points): from 11 s (bands at 4 k-points) to 70 s (bands at 56 k-points) on 16 vCPUs (Intel Xeon), summing to 3.2 min.", "Together these used 2.7 vCPU-hours."]}}